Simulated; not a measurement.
{"material": "amorphous Ga₀.₇Ti₀.₃O₁.₆₅ on GaN", "family": "amorphous insulators on GaN and silicon carbide", "design": {"channel": "GaN", "host": "Ga", "guest": "Ti", "share": 0.3, "nitrogen": 0}, "what": "one periodic stack of amorphous Ga₀.₇Ti₀.₃O₁.₆₅ and GaN(0001), with two interfaces", "formula": "Ga152Ti14H18N120O85", "method": "Quenched from the melt with the learned potential PET-MAD, and partly relaxed in r²SCAN with the channel's inner planes held. The barriers use this stack's line-up, HSE06 edges for the channel, and dielectric-dependent PBE0 edges for the vibrating glass. The channel is two mirrored halves, whose backs are capped with hydrogen and face each other across a gap.", "check_against_measurements": {"summary": "Barriers for holes were compared with 18 photoemission values from three groups, mostly of simple oxides on GaN. A change of insulator within one group's values was 0.63 eV off, against 1.03 eV for predicting no change, but among the metal oxides alone it was hardly better than predicting no change. Barriers for electrons failed the same check (1.6 eV off, no better than no change), and oxynitrides, the interface's own dipole and the other properties are unchecked.", "properties": {"barrier for holes": {"bar": "missed, with an error in a change of 0.63 eV, where 0.5 was allowed and predicting no change gives 1.03", "least_change_taken_as_resolved": "0.65 eV"}}, "failed": {"barrier for electrons": "an error in a change of 1.63 eV, against a bar of 0.50 and 1.60 for predicting no change"}}, "known_limit": "Against 12 measured cases on GaN and SiC, ten of this method's conduction edges were within about 0.8 eV, as often high as low. MgO's was about 3 eV too low, and that of an oxide of Al and Ti 1.5 eV too high. So a change in the barrier for electrons between insulators was no better than predicting none.", "caveats": ["By our own rule, a cell is partly crystallised if its cations' strongest Bragg peak is over half a perfect crystal's. Glassy ones have 0.15 to 0.4 of it, and some lie between.", "The hybrid's gaps of these glasses can miss those of real films by about 2 eV either way. Silica's is 9.9 eV against a measured 8.9 (Afanas'ev and Stesmans, 2000), and MgO's barriers on GaN are 2.3 eV for holes and 0.1 for electrons, against a measured 1.2 and 2.8 (Supardan and colleagues, 2019)."], "against_photoemission": "This very pair wasn't compared. In the check's Ga₂O₃ on GaN, the insulator's conduction edge over the channel's valence edge is 0.38 eV below one group's measured value, and the barrier for holes is within 0.1 eV of one group's measured value. This design may miss by another amount.", "quench_ps": 13.8, "partly_crystallised": false, "strongest_bragg_peak_of_the_cations": 0.261, "barriers_ev": {"electrons": 1.285, "holes": 0.786}, "r2scan_gap_at_one_k_point_ev": 2.358, "largest_force_left_ev_angstrom": 0.105, "structure_from_learned_potential": {"lattice_angstrom": [[9.567, 5.524, 0.0], [-9.567, 5.524, 0.0], [0.0, 0.0, 46.416]], "sites_fractional": [["Ga", 0.9951, 0.4986, 0.6047], ["Ga", 0.1638, 0.8332, 0.6028], ["Ga", 0.9985, 0.9976, 0.6042], ["Ga", 0.1562, 0.329, 0.6034], ["Ga", 0.3318, 0.6652, 0.6044], ["Ga", 0.3312, 0.1703, 0.6041], ["Ga", 0.4956, 0.5013, 0.6037], ["Ga", 0.6669, 0.83, 0.607], ["Ga", 0.4967, 0.001, 0.6042], ["Ga", 0.6667, 0.3365, 0.6031], ["Ga", 0.8314, 0.6675, 0.6027], ["Ga", 0.8235, 0.1644, 0.6051], ["N", 0.1643, 0.6643, 0.5909], ["N", 0.3309, 0.0023, 0.5907], ["N", 0.1635, 0.1667, 0.59], ["N", 0.3256, 0.4969, 0.5908], ["N", 0.4999, 0.8341, 0.5918], ["N", 0.4988, 0.3355, 0.5905], ["N", 0.6637, 0.665, 0.5901], ["N", 0.8313, 0.0004, 0.592], ["N", 0.6598, 0.1658, 0.5901], ["N", 0.8324, 0.5012, 0.5898], ["N", 0.998, 0.8325, 0.5893], ["N", 0.9917, 0.3313, 0.5903], ["Ga", 0.1662, 0.6657, 0.5487], ["Ga", 0.3334, 0.0007, 0.5485], ["Ga", 0.1662, 0.1665, 0.5484], ["Ga", 0.3322, 0.4995, 0.5485], ["Ga", 0.5008, 0.8336, 0.5492], ["Ga", 0.5, 0.3337, 0.5485], ["Ga", 0.6664, 0.6669, 0.5485], ["Ga", 0.8329, 1.0, 0.5494], ["Ga", 0.6661, 0.1665, 0.5483], ["Ga", 0.8336, 0.5002, 0.5482], ["Ga", 0.9998, 0.8335, 0.5479], ["Ga", 0.9986, 0.333, 0.5486], ["N", 0.0, 0.5, 0.5347], ["N", 0.1667, 0.8333, 0.5347], ["N", 0.0, 0.0, 0.5347], ["N", 0.1667, 0.3333, 0.5347], ["N", 0.3333, 0.6667, 0.5347], ["N", 0.3333, 0.1667, 0.5347], ["N", 0.5, 0.5, 0.5347], ["N", 0.6667, 0.8333, 0.5347], ["N", 0.5, 0.0, 0.5347], ["N", 0.6667, 0.3333, 0.5347], ["N", 0.8333, 0.6667, 0.5347], ["N", 0.8333, 0.1667, 0.5347], ["Ga", 0.0, 0.5, 0.4926], ["Ga", 0.1667, 0.8333, 0.4926], ["Ga", 0.0, 0.0, 0.4926], ["Ga", 0.1667, 0.3333, 0.4926], ["Ga", 0.3333, 0.6667, 0.4926], ["Ga", 0.3333, 0.1667, 0.4926], ["Ga", 0.5, 0.5, 0.4926], ["Ga", 0.6667, 0.8333, 0.4926], ["Ga", 0.5, 0.0, 0.4926], ["Ga", 0.6667, 0.3333, 0.4926], ["Ga", 0.8333, 0.6667, 0.4926], ["Ga", 0.8333, 0.1667, 0.4926], ["N", 0.1667, 0.6667, 0.4788], ["N", 0.3333, 1.0, 0.4788], ["N", 0.1667, 0.1667, 0.4788], ["N", 0.3333, 0.5, 0.4788], ["N", 0.5, 0.8333, 0.4788], ["N", 0.5, 0.3333, 0.4788], ["N", 0.6667, 0.6667, 0.4788], ["N", 0.8333, 1.0, 0.4788], ["N", 0.6667, 0.1667, 0.4788], ["N", 0.8333, 0.5, 0.4788], ["N", 0.0, 0.8333, 0.4788], ["N", 1.0, 0.3333, 0.4788], ["Ga", 0.1667, 0.6667, 0.4366], ["Ga", 0.3333, 1.0, 0.4366], ["Ga", 0.1667, 0.1667, 0.4366], ["Ga", 0.3333, 0.5, 0.4366], ["Ga", 0.5, 0.8333, 0.4366], ["Ga", 0.5, 0.3333, 0.4366], ["Ga", 0.6667, 0.6667, 0.4366], ["Ga", 0.8333, 1.0, 0.4366], ["Ga", 0.6667, 0.1667, 0.4366], ["Ga", 0.8333, 0.5, 0.4366], ["Ga", 0.0, 0.8333, 0.4366], ["Ga", 1.0, 0.3333, 0.4366], ["N", 0.0, 0.5, 0.4228], ["N", 0.1667, 0.8333, 0.4228], ["N", 0.0, 0.0, 0.4228], ["N", 0.1667, 0.3333, 0.4228], ["N", 0.3333, 0.6667, 0.4228], ["N", 0.3333, 0.1667, 0.4228], ["N", 0.5, 0.5, 0.4228], ["N", 0.6667, 0.8333, 0.4228], ["N", 0.5, 0.0, 0.4228], ["N", 0.6667, 0.3333, 0.4228], ["N", 0.8333, 0.6667, 0.4228], ["N", 0.8333, 0.1667, 0.4228], ["Ga", 0.0, 0.5, 0.3807], ["Ga", 0.1667, 0.8333, 0.3807], ["Ga", 0.0, 0.0, 0.3807], ["Ga", 0.1667, 0.3333, 0.3807], ["Ga", 0.3333, 0.6667, 0.3807], ["Ga", 0.3333, 0.1667, 0.3807], ["Ga", 0.5, 0.5, 0.3807], ["Ga", 0.6667, 0.8333, 0.3807], ["Ga", 0.5, 0.0, 0.3807], ["Ga", 0.6667, 0.3333, 0.3807], ["Ga", 0.8333, 0.6667, 0.3807], ["Ga", 0.8333, 0.1667, 0.3807], ["N", 0.1667, 0.6667, 0.3669], ["N", 0.3333, 1.0, 0.3669], ["N", 0.1667, 0.1667, 0.3669], ["N", 0.3333, 0.5, 0.3669], ["N", 0.5, 0.8333, 0.3669], ["N", 0.5, 0.3333, 0.3669], ["N", 0.6667, 0.6667, 0.3669], ["N", 0.8333, 1.0, 0.3669], ["N", 0.6667, 0.1667, 0.3669], ["N", 0.8333, 0.5, 0.3669], ["N", 0.0, 0.8333, 0.3669], ["N", 1.0, 0.3333, 0.3669], ["H", 0.3333, 1.0, 0.3449], ["H", 0.1667, 0.1667, 0.3449], ["H", 0.3333, 0.5, 0.3449], ["H", 0.5, 0.8333, 0.3449], ["H", 0.6667, 0.6667, 0.3449], ["H", 0.6667, 0.1667, 0.3449], ["H", 0.8333, 0.5, 0.3449], ["H", 0.0, 0.8333, 0.3449], ["H", 1.0, 0.3333, 0.3449], ["Ga", 0.9963, 0.4997, 0.0007], ["Ga", 0.1641, 0.8305, 0.0007], ["Ga", 0.9977, 0.0016, 0.0003], ["Ga", 0.1624, 0.3349, 0.0008], ["Ga", 0.3256, 0.6616, 0.9995], ["Ga", 0.3305, 0.1676, 0.0077], ["Ga", 0.4997, 0.5094, 0.9972], ["Ga", 0.6681, 0.8338, 0.9988], ["Ga", 0.4956, 0.0004, 0.9998], ["Ga", 0.6662, 0.3311, 0.0004], ["Ga", 0.83, 0.6659, 0.001], ["Ga", 0.8277, 0.1608, 0.9991], ["N", 0.1627, 0.6641, 0.0149], ["N", 0.3309, 0.0008, 0.015], ["N", 0.1656, 0.1697, 0.015], ["N", 0.3315, 0.4982, 0.0137], ["N", 0.4968, 0.8315, 0.0119], ["N", 0.4994, 0.338, 0.0119], ["N", 0.6651, 0.6683, 0.0141], ["N", 0.8304, 0.998, 0.0145], ["N", 0.6637, 0.1641, 0.0139], ["N", 0.8295, 0.4991, 0.0143], ["N", 0.9983, 0.8341, 0.0132], ["N", 0.9925, 0.3301, 0.0139], ["Ga", 0.1664, 0.6658, 0.0563], ["Ga", 0.3334, 0.9985, 0.0571], ["Ga", 0.1648, 0.1671, 0.0571], ["Ga", 0.3337, 0.5, 0.0556], ["Ga", 0.5, 0.8326, 0.055], ["Ga", 0.5021, 0.3366, 0.056], ["Ga", 0.6664, 0.6674, 0.0558], ["Ga", 0.8324, 0.9996, 0.0559], ["Ga", 0.667, 0.1661, 0.0558], ["Ga", 0.8336, 0.5002, 0.0561], ["Ga", 0.9998, 0.8335, 0.0557], ["Ga", 0.9983, 0.3326, 0.0558], ["N", 0.0, 0.5, 0.0697], ["N", 0.1667, 0.8333, 0.0697], ["N", 0.0, 0.0, 0.0697], ["N", 0.1667, 0.3333, 0.0697], ["N", 0.3333, 0.6667, 0.0697], ["N", 0.3333, 0.1667, 0.0697], ["N", 0.5, 0.5, 0.0697], ["N", 0.6667, 0.8333, 0.0697], ["N", 0.5, 0.0, 0.0697], ["N", 0.6667, 0.3333, 0.0697], ["N", 0.8333, 0.6667, 0.0697], ["N", 0.8333, 0.1667, 0.0697], ["Ga", 0.0, 0.5, 0.1119], ["Ga", 0.1667, 0.8333, 0.1119], ["Ga", 0.0, 0.0, 0.1119], ["Ga", 0.1667, 0.3333, 0.1119], ["Ga", 0.3333, 0.6667, 0.1119], ["Ga", 0.3333, 0.1667, 0.1119], ["Ga", 0.5, 0.5, 0.1119], ["Ga", 0.6667, 0.8333, 0.1119], ["Ga", 0.5, 0.0, 0.1119], ["Ga", 0.6667, 0.3333, 0.1119], ["Ga", 0.8333, 0.6667, 0.1119], ["Ga", 0.8333, 0.1667, 0.1119], ["N", 0.1667, 0.6667, 0.1257], ["N", 0.3333, 1.0, 0.1257], ["N", 0.1667, 0.1667, 0.1257], ["N", 0.3333, 0.5, 0.1257], ["N", 0.5, 0.8333, 0.1257], ["N", 0.5, 0.3333, 0.1257], ["N", 0.6667, 0.6667, 0.1257], ["N", 0.8333, 1.0, 0.1257], ["N", 0.6667, 0.1667, 0.1257], ["N", 0.8333, 0.5, 0.1257], ["N", 0.0, 0.8333, 0.1257], ["N", 1.0, 0.3333, 0.1257], ["Ga", 0.1667, 0.6667, 0.1679], ["Ga", 0.3333, 1.0, 0.1679], ["Ga", 0.1667, 0.1667, 0.1679], ["Ga", 0.3333, 0.5, 0.1679], ["Ga", 0.5, 0.8333, 0.1679], ["Ga", 0.5, 0.3333, 0.1679], ["Ga", 0.6667, 0.6667, 0.1679], ["Ga", 0.8333, 1.0, 0.1679], ["Ga", 0.6667, 0.1667, 0.1679], ["Ga", 0.8333, 0.5, 0.1679], ["Ga", 0.0, 0.8333, 0.1679], ["Ga", 1.0, 0.3333, 0.1679], ["N", 0.0, 0.5, 0.1817], ["N", 0.1667, 0.8333, 0.1817], ["N", 0.0, 0.0, 0.1817], ["N", 0.1667, 0.3333, 0.1817], ["N", 0.3333, 0.6667, 0.1817], ["N", 0.3333, 0.1667, 0.1817], ["N", 0.5, 0.5, 0.1817], ["N", 0.6667, 0.8333, 0.1817], ["N", 0.5, 0.0, 0.1817], ["N", 0.6667, 0.3333, 0.1817], ["N", 0.8333, 0.6667, 0.1817], ["N", 0.8333, 0.1667, 0.1817], ["Ga", 0.0, 0.5, 0.2238], ["Ga", 0.1667, 0.8333, 0.2238], ["Ga", 0.0, 0.0, 0.2238], ["Ga", 0.1667, 0.3333, 0.2238], ["Ga", 0.3333, 0.6667, 0.2238], ["Ga", 0.3333, 0.1667, 0.2238], ["Ga", 0.5, 0.5, 0.2238], ["Ga", 0.6667, 0.8333, 0.2238], ["Ga", 0.5, 0.0, 0.2238], ["Ga", 0.6667, 0.3333, 0.2238], ["Ga", 0.8333, 0.6667, 0.2238], ["Ga", 0.8333, 0.1667, 0.2238], ["N", 0.1667, 0.6667, 0.2376], ["N", 0.3333, 1.0, 0.2376], ["N", 0.1667, 0.1667, 0.2376], ["N", 0.3333, 0.5, 0.2376], ["N", 0.5, 0.8333, 0.2376], ["N", 0.5, 0.3333, 0.2376], ["N", 0.6667, 0.6667, 0.2376], ["N", 0.8333, 1.0, 0.2376], ["N", 0.6667, 0.1667, 0.2376], ["N", 0.8333, 0.5, 0.2376], ["N", 0.0, 0.8333, 0.2376], ["N", 1.0, 0.3333, 0.2376], ["H", 0.3333, 1.0, 0.2596], ["H", 0.1667, 0.1667, 0.2596], ["H", 0.3333, 0.5, 0.2596], ["H", 0.5, 0.8333, 0.2596], ["H", 0.6667, 0.6667, 0.2596], ["H", 0.6667, 0.1667, 0.2596], ["H", 0.8333, 0.5, 0.2596], ["H", 0.0, 0.8333, 0.2596], ["H", 1.0, 0.3333, 0.2596], ["O", 0.4826, 0.0052, 0.6455], ["O", 0.0927, 0.4869, 0.8628], ["O", 0.5411, 0.4885, 0.7415], ["O", 0.6961, 0.8442, 0.9586], ["Ga", 0.7029, 0.1084, 0.8791], ["O", 0.8511, 0.31, 0.8124], ["O", 0.4906, 0.0119, 0.9604], ["O", 0.6643, 0.3053, 0.7428], ["O", 0.5505, 0.4516, 0.8641], ["O", 0.3181, 0.816, 0.8612], ["O", 0.5826, 0.6482, 0.9074], ["Ti", 0.3242, 0.5957, 0.7885], ["Ga", 0.7915, 0.8672, 0.8265], ["O", 0.6768, 0.3254, 0.9607], ["Ga", 0.7678, 0.9745, 0.7626], ["O", 0.971, 0.3019, 0.6994], ["Ga", 0.8827, 0.6696, 0.8821], ["Ti", 0.0213, 0.82, 0.6664], ["O", 0.6835, 0.1422, 0.6968], ["Ga", 0.5454, 0.1697, 0.9363], ["O", 0.329, 0.8294, 0.6975], ["Ga", 0.9598, 0.5908, 0.7246], ["O", 0.8311, 0.7645, 0.7999], ["O", 0.9464, 0.9825, 0.8508], ["Ga", 0.7114, 0.7019, 0.9382], ["O", 0.5211, 0.2513, 0.6883], ["O", 0.1886, 0.2866, 0.8561], ["O", 0.8132, 0.4288, 0.7002], ["O", 0.7427, 0.9647, 0.8997], ["O", 0.5993, 0.0184, 0.8466], ["O", 0.1316, 0.1329, 0.8012], ["O", 0.7779, 0.6986, 0.8536], ["O", 0.1758, 0.8254, 0.6425], ["O", 0.7785, 0.9997, 0.802], ["O", 0.0293, 0.1058, 0.9081], ["O", 0.8179, 0.1258, 0.9593], ["O", 0.0443, 0.9899, 0.6422], ["Ga", 0.648, 0.962, 0.936], ["Ti", 0.1351, 0.1247, 0.8405], ["Ti", 0.3043, 0.8234, 0.9354], ["O", 0.9897, 0.3317, 0.9187], ["Ga", 0.2605, 0.6687, 0.7199], ["O", 0.2502, 0.0661, 0.8525], ["O", 0.6578, 0.7788, 0.7557], ["Ga", 0.4265, 0.6197, 0.9331], ["O", 0.3993, 0.7576, 0.8063], ["O", 0.3956, 0.6006, 0.86], ["O", 0.9994, 0.6677, 0.6867], ["O", 0.1089, 0.2934, 0.6429], ["Ga", 0.1531, 0.6647, 0.8745], ["Ti", 0.1193, 0.4793, 0.9355], ["O", 0.0737, 0.7782, 0.8752], ["O", 0.8088, 0.6392, 0.9612], ["O", 0.1834, 0.2912, 0.7464], ["O", 0.786, 0.5142, 0.9074], ["Ti", 0.2123, 0.171, 0.7663], ["Ga", 0.5204, 0.6415, 0.7333], ["Ga", 0.698, 0.7172, 0.6736], ["Ga", 0.2598, 0.9416, 0.8749], ["Ga", 0.9705, 0.4564, 0.7857], ["Ga", 0.513, 0.4293, 0.7805], ["Ga", 0.4703, 0.8224, 0.8418], ["O", 0.1306, 0.3372, 0.9618], ["O", 0.9479, 0.6027, 0.7959], ["O", 0.8644, 0.7967, 0.9097], ["Ga", 0.819, 0.7571, 0.7604], ["O", 0.3328, 0.2075, 0.6433], ["O", 0.2903, 0.6288, 0.9608], ["O", 0.0815, 0.1455, 0.6948], ["O", 0.6836, 0.8173, 0.6449], ["Ga", 0.6601, 0.4429, 0.7192], ["O", 0.1545, 0.9477, 0.6924], ["O", 0.7938, 0.1814, 0.644], ["O", 0.8795, 0.8355, 0.6899], ["O", 0.4118, 0.4996, 0.7951], ["O", 0.6224, 0.791, 0.8449], ["Ga", 0.7037, 0.1148, 0.8135], ["Ga", 0.237, 0.448, 0.8734], ["Ga", 0.5225, 0.1626, 0.763], ["O", 0.1637, 0.0138, 0.7439], ["O", 0.1674, 0.6559, 0.9147], ["Ga", 0.8324, 0.5126, 0.6637], ["O", 0.1972, 0.8338, 0.963], ["Ti", 0.8132, 0.269, 0.7243], ["O", 0.4797, 0.5087, 0.6431], ["O", 0.9819, 0.5035, 0.9607], ["O", 0.6601, 0.4631, 0.8025], ["O", 0.1447, 0.725, 0.7381], ["Ga", 0.0116, 0.9813, 0.7142], ["O", 0.8604, 0.6732, 0.6422], ["O", 0.8798, 0.2014, 0.8622], ["O", 0.4699, 0.8076, 0.9265], ["O", 0.494, 0.2653, 0.9138], ["O", 0.8786, 0.535, 0.8521], ["O", 0.5206, 0.5626, 0.9591], ["Ti", 0.5703, 0.6204, 0.8677], ["O", 0.3405, 0.6758, 0.6449], ["Ti", 0.8935, 0.3635, 0.8518], ["O", 0.0236, 0.0557, 0.9632], ["Ga", 0.8212, 0.4899, 0.945], ["O", 0.672, 0.3501, 0.6433], ["Ga", 0.62, 0.3664, 0.8868], ["O", 0.7935, 0.1357, 0.7484], ["O", 0.3227, 0.9584, 0.9113], ["Ga", 0.1619, 0.1656, 0.6593], ["Ti", 0.6105, 0.1755, 0.667], ["O", 0.5298, 0.6802, 0.6946], ["O", 0.2715, 0.482, 0.9128], ["O", 0.2201, 0.5232, 0.6962], ["O", 0.4038, 0.2379, 0.7729], ["Ga", 0.9616, 0.3125, 0.6601], ["Ga", 0.3742, 0.5568, 0.6706], ["O", 0.8223, 0.6253, 0.738], ["Ti", 0.8961, 0.9584, 0.8908], ["O", 0.6617, 0.5318, 0.6829], ["Ga", 0.3326, 0.8312, 0.6588], ["O", 0.1427, 0.4899, 0.7945], ["O", 0.6441, 0.1073, 0.9157], ["Ti", 0.8158, 0.5944, 0.8191], ["O", 0.7103, 0.2844, 0.8689], ["O", 0.9522, 0.4401, 0.7461], ["O", 0.3241, 0.3737, 0.6857], ["O", 0.9695, 0.4741, 0.6446], ["O", 0.3637, 0.6422, 0.7475], ["O", 0.9126, 0.9471, 0.7485], ["Ga", 0.4754, 0.3643, 0.6667], ["O", 0.5624, 0.0821, 0.7909], ["Ga", 0.1577, 0.3325, 0.7093], ["Ti", 0.2459, 0.9172, 0.7244], ["Ti", 0.9932, 0.1752, 0.942], ["O", 0.4079, 0.0195, 0.7389]]}, "structure_after_r2scan": {"lattice_angstrom": [[9.567, 5.524, 0.0], [-9.567, 5.524, 0.0], [0.0, 0.0, 46.416]], "sites_fractional": [["Ga", 0.9992, 0.499, 0.6048], ["Ga", 0.1685, 0.834, 0.6029], ["Ga", 0.0021, 0.9977, 0.6043], ["Ga", 0.1605, 0.3294, 0.6034], ["Ga", 0.3361, 0.6652, 0.6046], ["Ga", 0.335, 0.1714, 0.604], ["Ga", 0.5003, 0.5015, 0.6043], ["Ga", 0.6713, 0.8307, 0.6072], ["Ga", 0.5011, 0.0013, 0.6038], ["Ga", 0.6708, 0.3373, 0.6036], ["Ga", 0.8351, 0.668, 0.6034], ["Ga", 0.8283, 0.1654, 0.605], ["N", 0.1685, 0.6648, 0.591], ["N", 0.3349, 0.0033, 0.5906], ["N", 0.1667, 0.1669, 0.5899], ["N", 0.3303, 0.4972, 0.5911], ["N", 0.5039, 0.834, 0.5918], ["N", 0.5032, 0.3363, 0.5905], ["N", 0.6677, 0.6655, 0.5903], ["N", 0.8351, 0.001, 0.5919], ["N", 0.6642, 0.1672, 0.5902], ["N", 0.8363, 0.5022, 0.5901], ["N", 0.0017, 0.8324, 0.5897], ["N", 0.9961, 0.3322, 0.5903], ["Ga", 0.1667, 0.6658, 0.5488], ["Ga", 0.3338, 0.0009, 0.5485], ["Ga", 0.1665, 0.1665, 0.5484], ["Ga", 0.3328, 0.4996, 0.5487], ["Ga", 0.5013, 0.8335, 0.5492], ["Ga", 0.5006, 0.334, 0.5486], ["Ga", 0.6669, 0.6669, 0.5487], ["Ga", 0.8334, 0.0, 0.5495], ["Ga", 0.6665, 0.1668, 0.5484], ["Ga", 0.8339, 0.5005, 0.5484], ["Ga", 1.0, 0.8333, 0.5481], ["Ga", 0.9991, 0.3331, 0.5486], ["N", 0.0, 0.5, 0.5347], ["N", 0.1667, 0.8333, 0.5347], ["N", 0.0, 0.0, 0.5347], ["N", 0.1667, 0.3333, 0.5347], ["N", 0.3333, 0.6667, 0.5347], ["N", 0.3333, 0.1667, 0.5347], ["N", 0.5, 0.5, 0.5347], ["N", 0.6667, 0.8333, 0.5347], ["N", 0.5, 0.0, 0.5347], ["N", 0.6667, 0.3333, 0.5347], ["N", 0.8333, 0.6667, 0.5347], ["N", 0.8333, 0.1667, 0.5347], ["Ga", 0.0, 0.5, 0.4926], ["Ga", 0.1667, 0.8333, 0.4926], ["Ga", 0.0, 0.0, 0.4926], ["Ga", 0.1667, 0.3333, 0.4926], ["Ga", 0.3333, 0.6667, 0.4926], ["Ga", 0.3333, 0.1667, 0.4926], ["Ga", 0.5, 0.5, 0.4926], ["Ga", 0.6667, 0.8333, 0.4926], ["Ga", 0.5, 0.0, 0.4926], ["Ga", 0.6667, 0.3333, 0.4926], ["Ga", 0.8333, 0.6667, 0.4926], ["Ga", 0.8333, 0.1667, 0.4926], ["N", 0.1667, 0.6667, 0.4788], ["N", 0.3333, 1.0, 0.4788], ["N", 0.1667, 0.1667, 0.4788], ["N", 0.3333, 0.5, 0.4788], ["N", 0.5, 0.8333, 0.4788], ["N", 0.5, 0.3333, 0.4788], ["N", 0.6667, 0.6667, 0.4788], ["N", 0.8333, 1.0, 0.4788], ["N", 0.6667, 0.1667, 0.4788], ["N", 0.8333, 0.5, 0.4788], ["N", 0.0, 0.8333, 0.4788], ["N", 1.0, 0.3333, 0.4788], ["Ga", 0.1667, 0.6667, 0.4366], ["Ga", 0.3333, 1.0, 0.4366], ["Ga", 0.1667, 0.1667, 0.4366], ["Ga", 0.3333, 0.5, 0.4366], ["Ga", 0.5, 0.8333, 0.4366], ["Ga", 0.5, 0.3333, 0.4366], ["Ga", 0.6667, 0.6667, 0.4366], ["Ga", 0.8333, 1.0, 0.4366], ["Ga", 0.6667, 0.1667, 0.4366], ["Ga", 0.8333, 0.5, 0.4366], ["Ga", 0.0, 0.8333, 0.4366], ["Ga", 1.0, 0.3333, 0.4366], ["N", 0.0, 0.5, 0.4228], ["N", 0.1667, 0.8333, 0.4228], ["N", 0.0, 0.0, 0.4228], ["N", 0.1667, 0.3333, 0.4228], ["N", 0.3333, 0.6667, 0.4228], ["N", 0.3333, 0.1667, 0.4228], ["N", 0.5, 0.5, 0.4228], ["N", 0.6667, 0.8333, 0.4228], ["N", 0.5, 0.0, 0.4228], ["N", 0.6667, 0.3333, 0.4228], ["N", 0.8333, 0.6667, 0.4228], ["N", 0.8333, 0.1667, 0.4228], ["Ga", 0.0, 0.5, 0.3807], ["Ga", 0.1667, 0.8333, 0.3807], ["Ga", 0.0, 0.0, 0.3807], ["Ga", 0.1667, 0.3333, 0.3807], ["Ga", 0.3333, 0.6667, 0.3807], ["Ga", 0.3333, 0.1667, 0.3807], ["Ga", 0.5, 0.5, 0.3807], ["Ga", 0.6667, 0.8333, 0.3807], ["Ga", 0.5, 0.0, 0.3807], ["Ga", 0.6667, 0.3333, 0.3807], ["Ga", 0.8333, 0.6667, 0.3807], ["Ga", 0.8333, 0.1667, 0.3807], ["N", 0.1667, 0.6667, 0.3669], ["N", 0.3333, 1.0, 0.3669], ["N", 0.1667, 0.1667, 0.3669], ["N", 0.3333, 0.5, 0.3669], ["N", 0.5, 0.8333, 0.3669], ["N", 0.5, 0.3333, 0.3669], ["N", 0.6667, 0.6667, 0.3669], ["N", 0.8333, 1.0, 0.3669], ["N", 0.6667, 0.1667, 0.3669], ["N", 0.8333, 0.5, 0.3669], ["N", 0.0, 0.8333, 0.3669], ["N", 1.0, 0.3333, 0.3669], ["H", 0.3333, 1.0, 0.3449], ["H", 0.1667, 0.1667, 0.3449], ["H", 0.3333, 0.5, 0.3449], ["H", 0.5, 0.8333, 0.3449], ["H", 0.6667, 0.6667, 0.3449], ["H", 0.6667, 0.1667, 0.3449], ["H", 0.8333, 0.5, 0.3449], ["H", 0.0, 0.8333, 0.3449], ["H", 1.0, 0.3333, 0.3449], ["Ga", 0.9991, 0.5, 0.0004], ["Ga", 0.1668, 0.831, 0.0004], ["Ga", 0.9997, 0.0021, 0.0001], ["Ga", 0.1653, 0.3355, 0.0008], ["Ga", 0.3284, 0.6624, 0.9994], ["Ga", 0.3326, 0.1681, 0.0071], ["Ga", 0.5019, 0.5095, 0.9972], ["Ga", 0.6713, 0.8334, 0.9987], ["Ga", 0.4985, 0.0013, 0.9998], ["Ga", 0.6682, 0.3307, 0.9997], ["Ga", 0.8322, 0.6654, 0.001], ["Ga", 0.8307, 0.1613, 0.9988], ["N", 0.165, 0.6643, 0.0148], ["N", 0.3331, 0.0013, 0.0148], ["N", 0.1676, 0.1701, 0.0149], ["N", 0.3339, 0.499, 0.0138], ["N", 0.5, 0.8322, 0.0119], ["N", 0.5019, 0.3383, 0.0119], ["N", 0.6679, 0.6682, 0.0142], ["N", 0.8326, 0.9986, 0.0145], ["N", 0.6665, 0.1648, 0.0138], ["N", 0.8318, 0.4985, 0.0142], ["N", 0.0008, 0.8345, 0.0131], ["N", 0.9952, 0.3306, 0.0138], ["Ga", 0.1665, 0.6658, 0.0561], ["Ga", 0.3335, 0.9986, 0.0568], ["Ga", 0.1651, 0.1672, 0.0569], ["Ga", 0.3338, 0.5001, 0.0556], ["Ga", 0.5004, 0.8328, 0.0548], ["Ga", 0.5024, 0.3367, 0.0558], ["Ga", 0.6668, 0.6675, 0.0557], ["Ga", 0.8326, 0.9997, 0.0558], ["Ga", 0.6674, 0.1663, 0.0556], ["Ga", 0.8337, 0.5, 0.0559], ["Ga", 1.0, 0.8335, 0.0555], ["Ga", 0.9984, 0.3327, 0.0556], ["N", 0.0, 0.5, 0.0697], ["N", 0.1667, 0.8333, 0.0697], ["N", 0.0, 0.0, 0.0697], ["N", 0.1667, 0.3333, 0.0697], ["N", 0.3333, 0.6667, 0.0697], ["N", 0.3333, 0.1667, 0.0697], ["N", 0.5, 0.5, 0.0697], ["N", 0.6667, 0.8333, 0.0697], ["N", 0.5, 0.0, 0.0697], ["N", 0.6667, 0.3333, 0.0697], ["N", 0.8333, 0.6667, 0.0697], ["N", 0.8333, 0.1667, 0.0697], ["Ga", 0.0, 0.5, 0.1119], ["Ga", 0.1667, 0.8333, 0.1119], ["Ga", 0.0, 0.0, 0.1119], ["Ga", 0.1667, 0.3333, 0.1119], ["Ga", 0.3333, 0.6667, 0.1119], ["Ga", 0.3333, 0.1667, 0.1119], ["Ga", 0.5, 0.5, 0.1119], ["Ga", 0.6667, 0.8333, 0.1119], ["Ga", 0.5, 0.0, 0.1119], ["Ga", 0.6667, 0.3333, 0.1119], ["Ga", 0.8333, 0.6667, 0.1119], ["Ga", 0.8333, 0.1667, 0.1119], ["N", 0.1667, 0.6667, 0.1257], ["N", 0.3333, 1.0, 0.1257], ["N", 0.1667, 0.1667, 0.1257], ["N", 0.3333, 0.5, 0.1257], ["N", 0.5, 0.8333, 0.1257], ["N", 0.5, 0.3333, 0.1257], ["N", 0.6667, 0.6667, 0.1257], ["N", 0.8333, 1.0, 0.1257], ["N", 0.6667, 0.1667, 0.1257], ["N", 0.8333, 0.5, 0.1257], ["N", 0.0, 0.8333, 0.1257], ["N", 1.0, 0.3333, 0.1257], ["Ga", 0.1667, 0.6667, 0.1679], ["Ga", 0.3333, 1.0, 0.1679], ["Ga", 0.1667, 0.1667, 0.1679], ["Ga", 0.3333, 0.5, 0.1679], ["Ga", 0.5, 0.8333, 0.1679], ["Ga", 0.5, 0.3333, 0.1679], ["Ga", 0.6667, 0.6667, 0.1679], ["Ga", 0.8333, 1.0, 0.1679], ["Ga", 0.6667, 0.1667, 0.1679], ["Ga", 0.8333, 0.5, 0.1679], ["Ga", 0.0, 0.8333, 0.1679], ["Ga", 1.0, 0.3333, 0.1679], ["N", 0.0, 0.5, 0.1817], ["N", 0.1667, 0.8333, 0.1817], ["N", 0.0, 0.0, 0.1817], ["N", 0.1667, 0.3333, 0.1817], ["N", 0.3333, 0.6667, 0.1817], ["N", 0.3333, 0.1667, 0.1817], ["N", 0.5, 0.5, 0.1817], ["N", 0.6667, 0.8333, 0.1817], ["N", 0.5, 0.0, 0.1817], ["N", 0.6667, 0.3333, 0.1817], ["N", 0.8333, 0.6667, 0.1817], ["N", 0.8333, 0.1667, 0.1817], ["Ga", 0.0, 0.5, 0.2238], ["Ga", 0.1667, 0.8333, 0.2238], ["Ga", 0.0, 0.0, 0.2238], ["Ga", 0.1667, 0.3333, 0.2238], ["Ga", 0.3333, 0.6667, 0.2238], ["Ga", 0.3333, 0.1667, 0.2238], ["Ga", 0.5, 0.5, 0.2238], ["Ga", 0.6667, 0.8333, 0.2238], ["Ga", 0.5, 0.0, 0.2238], ["Ga", 0.6667, 0.3333, 0.2238], ["Ga", 0.8333, 0.6667, 0.2238], ["Ga", 0.8333, 0.1667, 0.2238], ["N", 0.1667, 0.6667, 0.2376], ["N", 0.3333, 1.0, 0.2376], ["N", 0.1667, 0.1667, 0.2376], ["N", 0.3333, 0.5, 0.2376], ["N", 0.5, 0.8333, 0.2376], ["N", 0.5, 0.3333, 0.2376], ["N", 0.6667, 0.6667, 0.2376], ["N", 0.8333, 1.0, 0.2376], ["N", 0.6667, 0.1667, 0.2376], ["N", 0.8333, 0.5, 0.2376], ["N", 0.0, 0.8333, 0.2376], ["N", 1.0, 0.3333, 0.2376], ["H", 0.3333, 1.0, 0.2596], ["H", 0.1667, 0.1667, 0.2596], ["H", 0.3333, 0.5, 0.2596], ["H", 0.5, 0.8333, 0.2596], ["H", 0.6667, 0.6667, 0.2596], ["H", 0.6667, 0.1667, 0.2596], ["H", 0.8333, 0.5, 0.2596], ["H", 0.0, 0.8333, 0.2596], ["H", 1.0, 0.3333, 0.2596], ["O", 0.4922, 0.0033, 0.6448], ["O", 0.1115, 0.4943, 0.8629], ["O", 0.5647, 0.5052, 0.7436], ["O", 0.7075, 0.8453, 0.9588], ["Ga", 0.7212, 0.1173, 0.8795], ["O", 0.8715, 0.3184, 0.8128], ["O", 0.4921, 0.0128, 0.9605], ["O", 0.6792, 0.3155, 0.7426], ["O", 0.5664, 0.4589, 0.8637], ["O", 0.3372, 0.8243, 0.8621], ["O", 0.5978, 0.6539, 0.9077], ["Ti", 0.3437, 0.6072, 0.7892], ["Ga", 0.8114, 0.8773, 0.8268], ["O", 0.6796, 0.3233, 0.9601], ["Ga", 0.7926, 0.9883, 0.7627], ["O", 0.9873, 0.31, 0.6995], ["Ga", 0.9003, 0.6758, 0.8826], ["Ti", 0.0337, 0.8226, 0.6667], ["O", 0.7012, 0.1518, 0.6969], ["Ga", 0.5449, 0.1631, 0.9347], ["O", 0.3502, 0.8398, 0.6973], ["Ga", 0.9837, 0.6, 0.7247], ["O", 0.851, 0.7737, 0.8006], ["O", 0.9665, 0.9921, 0.8511], ["Ga", 0.7278, 0.7082, 0.9377], ["O", 0.5176, 0.2329, 0.6859], ["O", 0.2093, 0.296, 0.8554], ["O", 0.8296, 0.4381, 0.701], ["O", 0.7648, 0.9737, 0.9006], ["O", 0.6201, 0.0251, 0.847], ["O", 0.1492, 0.136, 0.801], ["O", 0.7968, 0.7069, 0.8544], ["O", 0.186, 0.8278, 0.6426], ["O", 0.7992, 0.0099, 0.8022], ["O", 0.0497, 0.1145, 0.9084], ["O", 0.8251, 0.128, 0.9591], ["O", 0.0513, 0.9902, 0.6421], ["Ga", 0.6626, 0.9642, 0.9356], ["Ti", 0.155, 0.1325, 0.8403], ["Ti", 0.3152, 0.8261, 0.9361], ["O", 0.9992, 0.3353, 0.9188], ["Ga", 0.2844, 0.681, 0.7204], ["O", 0.2681, 0.0729, 0.853], ["O", 0.6827, 0.7937, 0.7554], ["Ga", 0.4391, 0.6227, 0.9329], ["O", 0.4151, 0.769, 0.807], ["O", 0.4146, 0.612, 0.8611], ["O", 0.0161, 0.6729, 0.6867], ["O", 0.1165, 0.2946, 0.643], ["Ga", 0.1709, 0.6721, 0.8744], ["Ti", 0.1299, 0.4838, 0.9354], ["O", 0.0914, 0.7858, 0.8757], ["O", 0.8152, 0.6383, 0.9614], ["O", 0.202, 0.2999, 0.7466], ["O", 0.797, 0.519, 0.9075], ["Ti", 0.2305, 0.1778, 0.7661], ["Ga", 0.5417, 0.6552, 0.7339], ["Ga", 0.7124, 0.7205, 0.6736], ["Ga", 0.2771, 0.9483, 0.8755], ["Ga", 0.989, 0.4639, 0.786], ["Ga", 0.5297, 0.4396, 0.7821], ["Ga", 0.4887, 0.8299, 0.8424], ["O", 0.1388, 0.3385, 0.9617], ["O", 0.9686, 0.6114, 0.7967], ["O", 0.8841, 0.8044, 0.9104], ["Ga", 0.8411, 0.7698, 0.7611], ["O", 0.3382, 0.2128, 0.6428], ["O", 0.2983, 0.6323, 0.9607], ["O", 0.0962, 0.1514, 0.695], ["O", 0.6981, 0.821, 0.6449], ["Ga", 0.6891, 0.4676, 0.7221], ["O", 0.1662, 0.9509, 0.6923], ["O", 0.8033, 0.1827, 0.6439], ["O", 0.8924, 0.8386, 0.6906], ["O", 0.4342, 0.5149, 0.7972], ["O", 0.6407, 0.7974, 0.8445], ["Ga", 0.723, 0.1235, 0.8138], ["Ga", 0.2558, 0.4555, 0.8734], ["Ga", 0.5406, 0.1737, 0.7636], ["O", 0.187, 0.0242, 0.7431], ["O", 0.18, 0.6602, 0.9148], ["Ga", 0.8412, 0.5128, 0.664], ["O", 0.2023, 0.832, 0.9629], ["Ti", 0.828, 0.2771, 0.7241], ["O", 0.4943, 0.5117, 0.6438], ["O", 0.9879, 0.5035, 0.9605], ["O", 0.6802, 0.473, 0.8032], ["O", 0.167, 0.7369, 0.738], ["Ga", 0.0292, 0.9869, 0.7142], ["O", 0.867, 0.6739, 0.6431], ["O", 0.8991, 0.2105, 0.8631], ["O", 0.4821, 0.8107, 0.9274], ["O", 0.5029, 0.2664, 0.9122], ["O", 0.8973, 0.5426, 0.8529], ["O", 0.5257, 0.5623, 0.9594], ["Ti", 0.5891, 0.6287, 0.8676], ["O", 0.3512, 0.6769, 0.6452], ["Ti", 0.913, 0.3719, 0.8521], ["O", 0.026, 0.0541, 0.963], ["Ga", 0.8257, 0.4877, 0.9449], ["O", 0.6805, 0.3524, 0.6438], ["Ga", 0.6343, 0.3719, 0.8863], ["O", 0.8093, 0.1461, 0.749], ["O", 0.3387, 0.966, 0.9123], ["Ga", 0.1676, 0.1654, 0.6589], ["Ti", 0.62, 0.1731, 0.6667], ["O", 0.547, 0.688, 0.695], ["O", 0.2832, 0.4851, 0.913], ["O", 0.2396, 0.5329, 0.6974], ["O", 0.4218, 0.2492, 0.7734], ["Ga", 0.9703, 0.3134, 0.6603], ["Ga", 0.3911, 0.5627, 0.6713], ["O", 0.8486, 0.6383, 0.7391], ["Ti", 0.9174, 0.9661, 0.8911], ["O", 0.6714, 0.5318, 0.6844], ["Ga", 0.343, 0.8326, 0.6586], ["O", 0.1617, 0.4984, 0.7948], ["O", 0.6517, 0.1059, 0.9155], ["Ti", 0.836, 0.6037, 0.8195], ["O", 0.7279, 0.2915, 0.8694], ["O", 0.9706, 0.4491, 0.7465], ["O", 0.3409, 0.3811, 0.6867], ["O", 0.9769, 0.4746, 0.6448], ["O", 0.3863, 0.6555, 0.7485], ["O", 0.9387, 0.9607, 0.7495], ["Ga", 0.4852, 0.363, 0.6675], ["O", 0.5811, 0.1, 0.7927], ["Ga", 0.1743, 0.3399, 0.7094], ["Ti", 0.2691, 0.9281, 0.7241], ["Ti", 0.0025, 0.1781, 0.9418], ["O", 0.4287, 0.0254, 0.7402]]}, "definitions": "The barrier for holes is the channel's valence edge less the insulator's, and that for electrons is the insulator's conduction edge less the channel's. By our own rule, the glass's valence edge passes over one filled level for every 20 anions, which in oxides usually puts it 0.2 to 0.7 eV under the highest, and with nitrogen can put it further. Its conduction edge passes over up to as many empty levels that are spread over fewer than ten atoms.", "run_times": ["r²SCAN and HSE06 on the channel's crystal (4 atoms): 11 s on 16 vCPUs (Intel Xeon).", "melt, quench and vibrations of the glass with PET-MAD, 6 runs (114 atoms): 1,312 to 3,942 s each on 4 vCPUs (AMD EPYC, Intel Xeon).", "r²SCAN relaxation of the glass in the DFT code, 6 runs (114 atoms): 257 to 960 s each on 16 vCPUs (AMD EPYC, Intel Xeon).", "levels of the glass in the DFT code, once with HSE06 and twice with dielectric-dependent PBE0, 6 runs (114 atoms): 387 to 901 s each on 16 vCPUs (AMD EPYC, Intel Xeon).", "melt and quench of the insulator on the channel with PET-MAD, 10 runs (299 atoms): 1,217 to 10,978 s each on 16 vCPUs (AMD EPYC).", "r²SCAN relaxation of the stack in the DFT code, 10 runs (389 atoms): 311 to 1,018 s each on 16 vCPUs (AMD EPYC, Intel Xeon)."]}